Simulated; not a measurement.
{"formula": "V2O3F3", "space_group": "P1", "property": "band gap and magnetic moments under pressure", "method": {"name": "r²SCAN+U (U = 1 eV on V), from cells of slightly less and more volume with the shape and atoms relaxed, at 0 K", "program": "dft", "known_error": "In our tests of r²SCAN on nine mostly stiff crystals without moments, the gap's dE/d ln V was on average 1.0 eV from the measured one and its dE/dP 7 meV per GPa, though a soft crystal's error per GPa can be many times that, and those tests say nothing of a magnet's slopes."}, "notes": ["The remaining notes are on the crystal's structure and ground state.", "r²SCAN+U can choose the wrong magnetic order, or give one to a crystal that really has none.", "A U can give moments to a compound with one d electron that really has none, as it does the metal SrVO₃, and VO₂, whose ions really pair."], "caution": "Some of these results are doubtful; see the notes after them.", "structure": {"cell": {"a": 5.112, "b": 5.151, "c": 12.957, "alpha": 89.4, "beta": 89.26, "gamma": 60.25}, "sites": [["V", "1a", 0, 0, 0], ["V", "1a", 0.0303, 0.0216, 0.4881], ["V", "1a", 0.3292, 0.3132, 0.8236], ["V", "1a", 0.3659, 0.3732, 0.3281], ["V", "1a", 0.6517, 0.6842, 0.1527], ["V", "1a", 0.691, 0.619, 0.6607], ["O", "1a", 0.0478, 0.4267, 0.7404], ["O", "1a", 0.1102, 0.2222, 0.4104], ["O", "1a", 0.2647, 0.6493, 0.4095], ["O", "1a", 0.2671, 0.1059, 0.9051], ["O", "1a", 0.3722, 0.764, 0.0749], ["O", "1a", 0.4738, 0.5864, 0.7466], ["O", "1a", 0.5882, 0.4183, 0.2446], ["O", "1a", 0.7791, 0.3351, 0.5827], ["O", "1a", 0.7978, 0.9146, 0.0782], ["F", "1a", 0.021, 0.5672, 0.2464], ["F", "1a", 0.1126, 0.6734, 0.9042], ["F", "1a", 0.3676, 0.9195, 0.5803], ["F", "1a", 0.4407, -0.0047, 0.2493], ["F", "1a", 0.6201, 0.0132, 0.7441], ["F", "1a", 0.6764, 0.0777, 0.4111], ["F", "1a", 0.6854, 0.2639, 0.909], ["F", "1a", 0.9323, 0.7659, 0.578], ["F", "1a", 0.9535, 0.341, 0.0757]], "relaxed_in": "r²SCAN+U (U = 1 eV on V)", "starting_structure": "a calculated one from the Materials Project"}, "values": {"gap_slope_with_pressure_meV_per_GPa": -11.8, "gap_slope_with_log_volume_eV": 0.32, "least_direct_gap_slope_with_log_volume_eV": 0.16, "log_moment_slope_with_log_volume": 0.16, "hydrostatic_bulk_modulus_GPa": 26.9}, "ground_state": {"method": "r²SCAN+U", "program": "dft", "energy_above_hull_meV_per_atom": 16, "band_gap_eV": 1.19, "magnetic_order": "antiferromagnetic"}, "notes_on_the_results": {"notes": ["With 2% less and more volume (steps of 0.02 in ln V), and the shape and atoms relaxed, in the same magnetic order, the pressure changes by +0.56 and −0.51 GPa, which is a bulk modulus of 26.9 GPa. Each 1% of volume changes a by 0.50%, b by 0.50% and c by 0.01%, and the angles too.", "The r²SCAN+U gap changes by −5 meV when squeezed and by +7 meV when stretched, so dE/d ln V is 0.32 eV and dE/dP is −11.8 meV per GPa.", "The least direct gap changes by −2 meV when squeezed and by +4 meV when stretched, so its dE/d ln V is 0.16 eV and its dE/dP is −5.8 meV per GPa.", "The integral of the spin density's size, which is 0.18 μB per atom, changes by −0.33% when squeezed and by +0.32% when stretched, so d ln m/d ln V is 0.16.", "A slope of under 1 eV in the volume is within the method's error, so even its sign is unsure.", "The remaining notes are on the crystal's structure and ground state.", "Another structure of this formula, one built by analogy in space group P-1, is large and not calculated here, and lies about 10 meV per atom below the crystal by learned potentials' estimate. The estimate rests on a structure that a learned potential relaxed, and DFT didn't."]}, "run_times": {"this_property": ["r²SCAN+U relaxation in a fixed cell, 9 runs (48 atoms, 60 k-points, spin-polarised): from 98 s (6 steps) to 10 min (9 steps) on 16 vCPUs, summing to 34 min.", "r²SCAN+U single point with band energies, 3 runs (48 atoms, 60 k-points, bands at 44 k-points, spin-polarised): 73 to 79 s each on 16 vCPUs (AMD EPYC), summing to 3.8 min.", "Together these used 10 vCPU-hours."]}}